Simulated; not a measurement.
{"formula": "CaLaAg", "space_group": "P-62m", "property": "relaxed structure and formation energy", "method": {"name": "r²SCAN", "program": "dft", "known_error": "On alloys and other crystals with few anions or none in our tests, it missed measured formation enthalpies by 0.05 eV per atom and volumes by 1.5% on average. Its competing phases and elements may have used any of our builds. Put on one zero, their energies agreed within 0.13 meV per atom in nine of ten, but about one magnetic run in fifty ended in another state."}, "notes": ["A learned potential took the relaxation's first steps, and DFT finished it. No distortion of lower symmetry was looked for, except any that an order of spins or orbitals brings, so the crystal may be unstable against one.", "The hull is built from a list of measured and predicted phases of these elements, in the same method. Most of those were relaxed by a learned potential and then loosely by DFT, which in a few left the potential's cell as it was.", "In our tests the cohesive energies of 22 transition metals missed by 0.4 eV per atom on average, and a compound carries its elements' errors in proportion.", "The states at the Fermi level are averaged over about 0.1 eV.", "A label such as Ag1 counts that element's sites, in the structure's order.", "The formation energy is relative to fcc Ca, double hcp La and fcc Ag.", "r²SCAN can give a metal moments that are too large, or that the real one lacks, and can choose the wrong order."], "caution": "Some of these results are doubtful; see the notes after them.", "values": {"formation_energy_eV_per_atom": -0.128, "energy_above_hull_meV_per_atom": 85, "cohesive_energy_eV_per_atom": 3.09, "band_gap_eV": 0.0, "states_at_fermi_level_per_eV_per_atom": 1.02, "unenhanced_sommerfeld_coefficient_mJ_per_K2_per_mol_of_atoms": 2.4, "density_g_per_cm3": 5.09, "volume_Å3_per_atom": 31.19, "magnetic_order": "ferromagnetic", "kind_of_order_is_decided_in_this_method": false, "net_moment_μB_per_formula_unit": 0.8, "dimensions_of_bonding": 3, "is_polar": false, "nearest_neighbours_Å": {"Ca–Ag": 3.06, "La–Ag": 3.4}, "neighbours": {"Ca": "4 Ag (2 at 3.06 and 2 at 3.33 Å) and 6 La (2 at 3.68 and 4 at 3.74 Å)", "La": "5 Ag (4 at 3.40 and 1 at 3.53 Å) and 6 Ca (2 at 3.68 and 4 at 3.74 Å)", "Ag1": "6 Ca at 3.06 Å and 3 La at 3.53 Å", "Ag2": "3 Ca at 3.33 Å and 6 La at 3.40 Å"}, "shortest_distances_of_other_pairs_Å": {"Ca–Ca": 3.84}, "lowest_mixture_of_other_formulas": [{"formula": "Ca5Ag3", "space_group": "I4/mcm", "share_of_atoms": 0.381, "formation_energy_eV_per_atom": -0.257, "structure_is_from": "the Materials Project"}, {"formula": "CaLaAg2", "space_group": "Fm-3m", "share_of_atoms": 0.381, "formation_energy_eV_per_atom": -0.302, "structure_is_from": "the Materials Project"}, {"formula": "La", "share_of_atoms": 0.238}], "energy_above_that_mixture_meV_per_atom": 85}, "structure": {"cell": {"a": 8.772, "c": 4.212}, "sites": [["Ca", "3f", 0.2527, 0, 0], ["La", "3g", 0.5972, 0, 0.5], ["Ag", "1b", 0, 0, 0.5], ["Ag", "2c", "1/3", "2/3", 0]], "relaxed_in": "r²SCAN", "before_relaxation": {"source": "a guess, made by putting other elements into another crystal's structure, and relaxing or resizing it with learned potentials", "space_group": "P-62m", "cell": {"a": 8.28, "c": 4.617}, "sites": [["Ca", "3f", 0.2585, 0, 0], ["La", "3g", 0.597, 0, 0.5], ["Ag", "1b", 0, 0, 0.5], ["Ag", "2c", "1/3", "2/3", 0]]}}, "notes_on_the_results": {"notes": ["Another structure of this formula, one built by analogy with a form of LaMgAg, in space group P-62m too, with much the same sites, lies 8 meV per atom above the crystal.", "The magnetic order is undecided, since the lowest states are too close to rank with confidence."]}, "run_times": {"relaxation_and_ground_state": ["The learned potential PET-MAD, first guess at the structure, which DFT may not use (9 atoms): 10 s on 4 vCPUs (Intel Xeon).", "r²SCAN single point, 10 runs: from 23 s (9 atoms, 144 k-points, light settings) to 2.3 min (9 atoms, 144 k-points, spin-polarised, light settings) on 4 vCPUs (Intel Xeon), summing to 13 min.", "r²SCAN single point, 11 runs (spin-polarised): from 47 s (18 atoms, 80 k-points, light settings) to 3.7 min (18 atoms, 144 k-points, light settings) on 16 vCPUs (Intel Xeon), summing to 24 min.", "r²SCAN relaxation, 5 runs (spin-polarised): from 30 s (9 atoms, 225 k-points, 2 steps) to 4.2 min (18 atoms, 72 k-points, 10 steps) on 16 vCPUs (Intel Xeon), summing to 9.0 min.", "r²SCAN single point with band energies (9 atoms, 432 k-points, bands at 98 k-points, spin-polarised): 40 s on 16 vCPUs (AMD EPYC).", "Together these used 9.9 vCPU-hours."]}}